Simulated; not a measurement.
{"formula": "CsBa2US5", "space_group": "Immm", "property": "magnetic ground state among collinear orders", "method": {"name": "r²SCAN+rVV10", "program": "dft", "known_error": "On compounds of Ce, Yb and the actinides in our tests, it told rightly whether a magnet has a net moment or is an antiferromagnet in 29 of 41, and gave moments to 30 of 43 that have no magnetic order. Its competing phases and elements may have used any of our builds. Put on one zero, their energies agreed within 0.13 meV per atom in nine of ten, but about one magnetic run in fifty ended in another state."}, "notes": ["The moments are spins alone, and a site's is that within a sphere whose radius is about 0.4 of its atom's shortest bond.", "A label such as S2 counts that element's sites, in the structure's order.", "The values with spin–orbit coupling rest on a further run, with no atom moved and the spins started along c. All the others leave it out. A small change in an actinide's spin doesn't show that the coupling matters little.", "A partly filled 5f shell has several states in r²SCAN, and a calculation can end in one that is up to 0.1 eV per atom above the lowest, with another gap and another ranking of the magnetic orders.", "The moments on uranium are the spins alone, without the orbital moment, which opposes the spin and is usually as large or larger. The real moments on uranium, and their order, may be quite different, or they may vanish.", "r²SCAN puts the filled 5f levels of uranium too high and the empty ones too low, so the real gap may be much wider than r²SCAN's.", "With spin–orbit coupling a gap in r²SCAN+rVV10 is usually too narrow, so it needn't be nearer the real one than the gap without."], "caution": "Some of these results are doubtful; see the notes after them.", "structure": {"cell": {"a": 5.156, "b": 7.7, "c": 14.677}, "sites": [["Cs", "2a", 0, 0, 0], ["Ba", "4j", 0.5, 0, 0.2865], ["U", "2c", 0.5, 0.5, 0], ["S", "2d", 0.5, 0, 0.5], ["S", "8l", 0, 0.2281, 0.3684]], "relaxed_in": "r²SCAN+rVV10", "starting_structure": "a calculated one from the Alexandria database"}, "values": {"magnetic_order": "antiferromagnetic", "kind_of_order_is_decided_in_this_method": true, "net_moment_μB_per_formula_unit": 0.0, "site_moments_μB": {"U": [1.17, -1.17], "S2": [0.04, -0.04]}, "with_spin_orbit": {"sizes_of_spin_moments_μB": {"U": 1.07}}, "without_it_on_the_same_k_points": {"sizes_of_spin_moments_μB": {"U": 1.17}}, "list_of_orders": [{"order": "the ground state's order (spins opposed in all of the U–U pairs at 5.16 Å, all at 7.70 Å and half at 8.68 Å)", "energy_meV_per_magnetic_atom": -7.6}, {"order": "spins opposed in all of the U–U pairs at 5.16 Å, half at 7.70 Å and half at 8.68 Å", "energy_meV_per_magnetic_atom": -7.6}, {"order": "spins opposed in all of the U–U pairs at 5.16 Å, none at 7.70 Å and half at 8.68 Å", "energy_meV_per_magnetic_atom": -7.6}, {"order": "spins opposed in half of the U–U pairs at 5.16 Å, none at 7.70 Å and 3/4 at 8.68 Å", "energy_meV_per_magnetic_atom": -4.3}, {"order": "parallel spins", "energy_meV_per_magnetic_atom": 0}]}, "ground_state": {"method": "r²SCAN+rVV10", "program": "dft", "energy_above_hull_meV_per_atom": 0}, "notes_on_the_results": {"notes": ["By their coarse meshes of k-points, the list's energies can be several meV off.", "Spins are opposed in all of the U–U pairs at 5.16 Å. The spins form alternating (110) layers, 4.3 Å apart. The pairs that S bridges at over 140° are U–S–U at 5.16 Å (180°), all opposed.", "This is the lowest state found from nine collinear starts. The list's distances and energies, per U, are from rougher runs with fewer k-points, on the structure relaxed from parallel spins. With the full k-points, and relaxed only where that promised a gain, this state lies 7.7 meV per U below parallel spins. Relaxing this order promised next to no gain, so its structure is the one to which the parallel start relaxed. The list leaves out further states, from −4.1 up."]}}